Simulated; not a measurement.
{"formula": "Tl3ThNp2Te6", "space_group": "C2/m", "property": "altermagnetism and spin splitting", "method": {"name": "r²SCAN+rVV10", "program": "dft", "known_error": "Its classing of a given order agreed with a second analysis for all 137 antiferromagnets in our tests, so it is as sure as the calculated order and structure."}, "notes": ["The values leave out spin–orbit coupling.", "The remaining notes are on the crystal's structure and ground state.", "A partly filled 5f shell has several states in r²SCAN, and a calculation can end in one that is up to 0.1 eV per atom above the lowest, with another gap and another ranking of the magnetic orders. In our tests, r²SCAN's volumes for metals with moments on uranium, plutonium or americium ran from 6% too small to 15% too large.", "The moments on neptunium are the spins alone, without the orbital moment, which opposes the spin and is usually as large or larger. The real moments on neptunium, and their order, may be quite different, and in many such metals they vanish.", "r²SCAN+rVV10 can give a metal moments that are too large, or that the real one lacks, and can choose the wrong order."], "caution": "The crystal's structure or ground state is in some doubt; see the notes after the results.", "values": {"is_altermagnet": false, "largest_spin_moment_within_a_sphere_μB": 3.92}, "structure": {"cell": {"a": 7.738, "b": 13.396, "c": 8.583, "beta": 107.47}, "sites": [["Tl", "2a", 0, 0, 0], ["Tl", "4g", 0, 0.3323, 0], ["Th", "2d", 0, 0.5, 0.5], ["Np", "4h", 0, 0.1663, 0.5], ["Te", "4i", 0.244, 0, 0.7245], ["Te", "8j", 0.24, 0.3344, 0.7235]], "relaxed_in": "r²SCAN+rVV10", "starting_structure": "a calculated one from the Alexandria database"}, "ground_state": {"method": "r²SCAN+rVV10", "program": "dft", "energy_above_hull_meV_per_atom": 41, "magnetic_order": "antiferromagnetic", "kind_of_order_is_decided_in_this_method": false}, "notes_on_the_results": {"notes": ["In the calculated order, spins are parallel out to 7.74 Å, and opposed in all of the Np–Np pairs at 8.58 Å and in none at 8.93 Å. The real crystal's pattern can be another.", "It isn't an altermagnet, since a translation takes one spin's atoms to the other's, which makes the two spins' bands the same at every k-point. None of the orders that were searched is one.", "The remaining notes are on the crystal's structure and ground state.", "The magnetic order is undecided, since the lowest states are too close to rank with confidence.", "The ground state's Fermi level lies about 0.4 eV above a gap of about 0.8 eV, with 2 electrons between them for every 24 atoms. DFT can miss strong correlation in the 5f bands of neptunium, so the real states at the Fermi level may be quite different."]}}